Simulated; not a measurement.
{"formula": "Y3Cu", "space_group": "Cmcm", "property": "relaxed structure and formation energy", "method": {"name": "r²SCAN", "program": "dft", "known_error": "On alloys and other crystals with few anions or none in our tests, it missed measured formation enthalpies by 0.05 eV per atom and volumes by 1.5% on average. Its competing phases and elements may have used any of our builds. Put on one zero, their energies agreed within 0.13 meV per atom in nine of ten, but about one magnetic run in fifty ended in another state."}, "notes": ["A learned potential took the relaxation's first steps, and DFT finished it. No distortion of lower symmetry was looked for, except any that an order of spins or orbitals brings, so the crystal may be unstable against one.", "The hull is built from a list of measured and predicted phases of these elements, in the same method. Most of those were relaxed by a learned potential and then loosely by DFT, which in a few left the potential's cell as it was.", "In our tests the cohesive energies of 22 transition metals missed by 0.4 eV per atom on average, and a compound carries its elements' errors in proportion.", "The states at the Fermi level are averaged over about 0.1 eV.", "A label such as Y1 counts that element's sites, in the structure's order.", "The formation energy is relative to hcp Y (ferromagnetic in r²SCAN, unlike the real metal; the moments lower that metal by about 40 meV per Y atom) and fcc Cu.", "r²SCAN can give a metal moments that are too large, or that the real one lacks, and can choose the wrong order."], "values": {"formation_energy_eV_per_atom": -0.089, "energy_above_hull_meV_per_atom": 32, "cohesive_energy_eV_per_atom": 4.15, "band_gap_eV": 0.0, "states_at_fermi_level_per_eV_per_atom": 0.82, "unenhanced_sommerfeld_coefficient_mJ_per_K2_per_mol_of_atoms": 1.92, "density_g_per_cm3": 4.95, "volume_Å3_per_atom": 27.72, "magnetic_order": "antiferromagnetic", "kind_of_order_is_decided_in_this_method": true, "net_moment_μB_per_formula_unit": 0.0, "dimensions_of_bonding": 3, "is_polar": false, "nearest_neighbours_Å": {"Y–Cu": 2.87}, "neighbours": {"Y1": "2 Cu at 2.90 Å (79° apart) and 10 Y (4 at 3.67, 2 at 3.68 and 4 at 3.69 Å)", "Y2": "3 Cu (2 at 2.87 and 1 at 3.46 Å, the nearest two 80° apart) and 10 Y at 3.57 to 3.69 Å", "Cu": "8 Y (4 at 2.87, 2 at 2.90 and 2 at 3.46 Å)"}, "shortest_distances_of_other_pairs_Å": {"Cu–Cu": 3.68}, "lowest_mixture_of_other_formulas": [{"formula": "YCu", "space_group": "Pnma", "share_of_atoms": 0.5, "formation_energy_eV_per_atom": -0.242, "structure_is_from": "the Materials Project"}, {"formula": "Y", "share_of_atoms": 0.5}], "energy_above_that_mixture_meV_per_atom": 32}, "structure": {"cell": {"a": 3.679, "b": 12.304, "c": 9.798}, "sites": [["Y", "4c", 0, 0.0769, 0.25], ["Y", "8f", 0, 0.3637, 0.0677], ["Cu", "4c", 0, 0.7589, 0.25]], "relaxed_in": "r²SCAN", "before_relaxation": {"source": "a calculated one from the Alexandria database", "space_group": "Cmcm", "cell": {"a": 3.643, "b": 12.45, "c": 9.576}, "sites": [["Y", "4c", 0, 0.0668, 0.25], ["Y", "8f", 0, 0.365, 0.0623], ["Cu", "4c", 0, 0.753, 0.25]]}}, "notes_on_the_results": {"notes": ["Another structure of this formula, one from Alexandria in space group Pnma, lies 20 meV per atom below the crystal. That structure has a formation energy of −0.109 eV per atom and 27.5 Å³ per atom, and is listed with 16 atoms in its primitive cell. On its own mesh of k-points, that structure's gap is zero in r²SCAN."]}, "run_times": {"relaxation_and_ground_state": ["The learned potential PET-MAD, first guess at the structure, which DFT may not use (8 atoms): 11 s on 4 vCPUs (Intel Xeon).", "r²SCAN single point, 4 runs (8 atoms): from 8 s (192 k-points, light settings) to 34 s (192 k-points, spin-polarised, light settings) on 4 vCPUs (AMD EPYC), summing to 74 s.", "r²SCAN single point, 12 runs (spin-polarised): from 12 s (8 atoms, 320 k-points, light settings) to 2.3 min (32 atoms, 80 k-points, light settings) on 16 vCPUs, summing to 8.7 min.", "r²SCAN relaxation, 2 runs (spin-polarised, 5 steps): 18 s (8 atoms, 160 k-points) and 27 s (16 atoms, 80 k-points) on 16 vCPUs (AMD EPYC).", "r²SCAN single point with band energies (16 atoms, 216 k-points, bands at 117 k-points, spin-polarised): 62 s on 16 vCPUs (AMD EPYC).", "Together these used 2.9 vCPU-hours."]}}